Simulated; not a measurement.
{"formula": "Zr5C4", "space_group": "R-3m", "property": "magnetic ground state among collinear orders", "method": {"name": "r²SCAN", "program": "dft", "known_error": "On metals with no moment on V to Ni or in an f shell in our tests, it told rightly whether a magnet has a net moment or is an antiferromagnet in 4 of 7, gave moments to 7 of 18 that have no magnetic order, and made weak magnets' moments several times too large. Its competing phases and elements may have used any of our builds. Put on one zero, their energies agreed within 0.13 meV per atom in nine of ten, but about one magnetic run in fifty ended in another state."}, "notes": ["The moments are spins alone, and a site's is that within a sphere whose radius is about 0.4 of its atom's shortest bond.", "A label such as Zr2 counts that element's sites, in the structure's order."], "structure": {"cell": {"a": 3.346, "c": 40.579}, "sites": [["Zr", "3a", 0, 0, 0], ["Zr", "6c", 0, 0, 0.2029], ["Zr", "6c", 0, 0, 0.3986], ["C", "6c", 0, 0, 0.1019], ["C", "6c", 0, 0, 0.2996]], "relaxed_in": "r²SCAN", "starting_structure": "a calculated one, made by putting other elements into a structure from the Materials Project or the Crystallography Open Database and relaxing it with the learned potential PET-OMat"}, "values": {"magnetic_order": "antiferromagnetic", "kind_of_order_is_decided_in_this_method": true, "net_moment_μB_per_formula_unit": 0.0, "site_moments_μB": {"Zr2": [0.07, -0.07], "Zr3": [0.01, -0.01], "C1": [0.01, -0.01]}}, "ground_state": {"method": "r²SCAN", "program": "dft", "energy_above_hull_meV_per_atom": 49}, "notes_on_the_results": {"notes": ["Spins are parallel out to 3.35 Å, and opposed in all of the Zr2–Zr2 pairs at 3.52 Å and in all at 4.85 Å. Each spin is spread over several atoms or lies between them. The spin density's absolute value adds up to 0.79 μB per formula unit, and the moments within atomic spheres, without their signs, to 0.19. The state that counts as parallel spins has a net moment of 0.38 μB per formula unit. DFT often gives a metal weak moments that the real one lacks, so this one's may not be real.", "This is the lowest state found from 12 collinear starts. With the two compared states relaxed and with the full k-points, this state lies 10.8 meV per magnetic atom below parallel spins. Most of the moment lies outside the spheres of the atoms that count as magnetic, so these energies aren't couplings between those atoms' spins. The atoms that count as magnetic here are 2/5 of the Zr.", "In a separate calculation of its elastic constants at 0 K, a strain lowered the structure's energy, so it came out mechanically unstable. These values are for it undistorted. That separate calculation had parallel spins, on the nearly identical structure to which they relax."]}}